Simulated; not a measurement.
{"step": "HCOOH* → COOH* + H*", "covered_by": "acac*, 4 in the cell, or 2.5 a nm²", "abbreviations": {"acac": "acetylacetonate, C5H7O2"}, "face": "Ru(0001)", "about": "Part of a network of reactions for the thermal atomic layer deposition of Ru on itself. The slab was cut from the crystal at rev-vdW-DF2's lattice (a = 2.711, c = 4.276 Å), and is 6.4 Å thick, with its lowest 50% of atoms held. In rev-vdW-DF2's tests of this slab with Cl, CO and an adatom, a finer k-mesh than the energies' moved an energy of adsorption by up to 0.01 eV (0.5%), a wider cell (where the site was the same) by 0.01 eV (0.6%), and more held layers by 0.07 eV (3.3%), where the percentages are of those energies' mean size.", "method": "Plane-wave PAW DFT in our DFT code. rev-vdW-DF2 made the structures and vibrations, from starts that learned potentials proposed, and r²SCAN+rVV10, optB88-vdW and RPBE are single points on those structures. optB88-vdW is close kin to rev-vdW-DF2, so their agreement shows little. RPBE has no dispersion, so it binds large fragments too weakly, to the slab and to each other. A star marks what is adsorbed. Energies are electronic, with no zero-point energy unless they say so. PET-MAD ran with D3 dispersion. The slab is Ru100, with its lowest 50 atoms held, in a cell of 1.59 nm² by 25 Å, with a dipole correction. Its k-mesh is 2×2 shifted for structures and 3×3 shifted for energies, which are extrapolated from a Gaussian smearing of 0.2 eV. Each energy had a search for lower electronic states. rev-vdW-DF2's also tested for a magnet, and the other methods have spin only where it found one. In a bond or a structure the slab's atoms are marked (s) and the layer's (l), and z is from the slab's highest atom under the layer alone. Atoms count as bonded within 1.22 times the sum of their covalent radii plus 0.1 Å, and hollows of different stacking aren't told apart. Wavenumbers are with the slab held still, so by the reduced mass the stretch of a bond to one of its atoms is too low, by up to about half where that atom is much the lighter. The layer is held still too, so the stretch of a heavy atom's bond to one of its light atoms can be several times too low. The layer's copies are spectators, and whatever the equation names is added to them. Every structure has that same count, which stay whole on the slab but are arranged anew, and its energy is taken against the layer alone, as its own search arranged it, which needn't be the lowest way. What is added can squeeze the spectators into the rest of a small cell, which can cost more than on a wide face at this coverage. Only a metal atom that is added, bare or in a complex, may bond to spectators, and not if one of its ligands is their like. Any other bond to one counts as another species, and so as another step. Whether such a layer would form, or last at a process's temperature, isn't tested here. Each reactant and product is at its lowest found, in a cell of its own with the whole layer.", "the_layer_alone_in_rev-vdW-DF2": {"copies_by_their_bonds": {"C to 1 Ru (×2); O to 1 Ru (×2)": 2, "C to 1 Ru (×3); O to 1 Ru; O to 2 Ru": 1, "C to 1 Ru; H to 1 Ru (×2); O to 1 Ru (×2)": 1}}, "search": "The learned potential PET-MAD began 18 scans and 40 guesses with the bonds half made, tried tops in 64 further arrangements of the spectators, and refined the lowest. DFT tried 3 of its lowest paths, and a lower one may exist. Moves between sites, of the spectators too, are taken to be faster than the step.", "known_errors": ["Against 15 barriers of small molecules on Ru, Rh, Ir and NiAl, derived from measurements (three are those of functionals that match molecular beams, one of them RPBE), the mean absolute error was 0.41 eV (46% of the mean size) in rev-vdW-DF2, 0.50 (55%) in r²SCAN+rVV10, 0.35 (39%) in optB88-vdW and 0.16 (18%) in RPBE. On average rev-vdW-DF2 put the 7 from the gas 0.56 eV (77%) too low, the 5 splittings on the surface 0.29 eV (31%) too low and the 3 recombinations 0.28 eV (22%) too high. In rev-vdW-DF2, 29 differences between them of over 0.2 eV (0.87 on average) were 58% off, and 86% had the right sign. So rev-vdW-DF2 missed our pass mark (0.2 eV and 25%, with differences under 50% off and 85% right in sign). RPBE met it. Trends between faces are barely tested. No measured case had a halogen, a precursor or a large ligand, or was on Mo or a silicide.", "That check is of clean faces. Among spectators only two values were checked, water's binding among O on Ru and CO's barrier to burning among O on Rh (with 0.44 of a layer, against the measured 0.5), and the mean absolute error was 0.18 eV (20% of the mean size) in rev-vdW-DF2, 0.33 (37%) in r²SCAN+rVV10, 0.18 (21%) in optB88-vdW and 0.27 (30%) in RPBE. These are too few for a pass.", "A lower arrangement may exist. A fragment that is no step's reactant has seldom had such a start.", "Of 161 random states and tops on covered faces, a search twice as long from another seed found one lower by over 0.1 eV for 29 (18%), by 1.12 eV at most, and only a higher one for 25. It found one for 1 of the 2 that had none.", "In 14 random cases with no spin in the narrower cells, VASP's r²SCAN+rVV10 gave the saddles' heights over their two ends within 0.008 eV of this program's on average (1.0% of their mean size), and 0.04 eV at worst."], "outcome": "The top is a saddle that was converged on DFT's forces, with a negative curvature along its mode. DFT relaxations from its two sides gave the structures before and after it. Those could stop at 0.05 eV/Å, so either may be a shelf and no true minimum. The saddle's mode hardly changes the reacting C–H distance, so it's mainly another motion, such as a turn, a slide or an approach to the slab.", "top_above_the_reactants_eV": {"covered": {"rev-vdW-DF2": 0.24, "r²SCAN+rVV10": 0.18, "optB88-vdW": 0.26}, "clean": {"rev-vdW-DF2": 0.22, "r²SCAN+rVV10": 0.06, "optB88-vdW": 0.34, "RPBE": 0.55}}, "top_above_the_free_molecule_eV": {"covered": {"rev-vdW-DF2": -0.45, "r²SCAN+rVV10": -0.69, "optB88-vdW": -0.5, "RPBE": 0.42, "range": "1.11 eV, 216% of their mean size (0.24 eV without RPBE)", "signs": "differ, but only by RPBE's"}, "clean": {"rev-vdW-DF2": -0.62, "r²SCAN+rVV10": -0.96, "optB88-vdW": -0.52, "RPBE": 0.36}}, "top_above_the_products_eV": {"covered": {"rev-vdW-DF2": 1.01, "r²SCAN+rVV10": 0.98, "optB88-vdW": 1.16, "RPBE": 1.48, "range": "0.50 eV, 43% of their mean size (0.18 eV without RPBE)"}, "clean": {"rev-vdW-DF2": 0.96, "r²SCAN+rVV10": 0.91, "optB88-vdW": 0.98, "RPBE": 1.09}}, "reaction_energy_eV": {"covered": {"rev-vdW-DF2": -0.77, "r²SCAN+rVV10": -0.8, "optB88-vdW": -0.9, "signs": "agree"}, "clean": {"rev-vdW-DF2": -0.73, "r²SCAN+rVV10": -0.86, "optB88-vdW": -0.64, "RPBE": -0.55}}, "rise_of_the_top_from_the_clean_face_eV": {"rev-vdW-DF2": 0.16, "r²SCAN+rVV10": 0.27, "optB88-vdW": 0.03, "RPBE": 0.06, "range": "0.24 eV, 185% of their mean size (0.24 eV without RPBE)", "signs": "too near zero to tell"}, "rates": {"about": "By transition-state theory, at kT/h over the highest in free energy of the top and the two sides, with no tunnelling, diffusion or count of equivalent paths. Where two fragments meet, a constant is per site, and is to be multiplied by both coverages. The adsorbate's atoms vibrate harmonically on a rigid slab, with imaginary modes and those under 50 cm⁻¹ raised to that, which understates the entropy of what is loosely bound. They leave out the layer's own vibrations and the entropy of its arrangements.", "°C": [200, 300, 400], "forward": {"rev-vdW-DF2_zero_point_change_to_the_top_eV": -0.1, "rev-vdW-DF2_prefactor_over_the_top_at_300_°C_per_s": "9.6e+12", "log10_rate_constant_per_s": {"rev-vdW-DF2": [11.5, 11.8, 12.0], "r²SCAN+rVV10": [12.1, 12.3, 12.4], "optB88-vdW": [11.3, 11.6, 11.8], "RPBE": [13.0, 13.1, 13.1], "range": [1.7, 1.5, 1.3], "range_without_RPBE": [0.8, 0.7, 0.6]}}, "backward": {"rev-vdW-DF2_zero_point_change_to_the_top_eV": 0.01, "rev-vdW-DF2_prefactor_over_the_top_at_300_°C_per_s": "3.3e+12", "log10_rate_constant_per_s": {"rev-vdW-DF2": [1.6, 3.5, 4.8], "r²SCAN+rVV10": [1.9, 3.7, 5.0], "optB88-vdW": [0.0, 2.2, 3.7], "RPBE": [-4.8, -1.8, 0.4], "range": [6.7, 5.5, 4.6], "range_without_RPBE": [1.9, 1.5, 1.3]}}, "from_the_gas": {"about": "Of an ideal gas that is trapped at every collision, and then either leaves or takes this step, on 15 sites a nm². It assumes a free way to where the path begins, which may be a ready hole in the layer, so the real chance may be orders of magnitude lower.", "collisions_per_site_and_s_at_10_Pa": [12000.0, 11000.0, 10000.0], "log10_chance_per_collision_if_the_way_in_is_free": {"rev-vdW-DF2": [-0.2, -0.8, -1.3], "r²SCAN+rVV10": [0.0, 0.0, -0.1], "optB88-vdW": [-0.1, -0.5, -1.0], "RPBE": [-10.6, -9.6, -8.8], "range": [10.6, 9.6, 8.7], "range_without_RPBE": [0.2, 0.8, 1.2]}}}, "in_rev-vdW-DF2": {"apart": {"HCOOH*": "O to 1 Ru (×2); C to 1 Ru", "H*": "H to 3 Ru", "COOH*": "O to 1 Ru; C to 1 Ru"}, "along_the_path": {"before": {"eV_against_the_top_on_the_structures_mesh": 0.0, "parting_C2–H3_Å": 1.25, "bonded": "O to 1 Ru (×2); C to 3 Ru; H to 1 Ru"}, "top": {"eV_against_the_top_on_the_structures_mesh": 0.0, "parting_C2–H3_Å": 1.3, "bonded": "O to 1 Ru; C to 3 Ru; H to 1 Ru"}, "after": {"eV_against_the_top_on_the_structures_mesh": -0.45, "parting_C2–H3_Å": 2.41, "bonded": "O to 1 Ru; C to 1 Ru; H to 3 Ru"}}, "at_the_top": {"bonds_to_the_slab_Å": {"O1–Ru(s)": [2.13], "C2–Ru(s)": [2.13, 2.46, 2.48], "H3–Ru(s)": [1.77]}, "own_bonds_Å": {"O1–C2": 1.28, "C2–H3": 1.3, "C2–O4": 1.38, "O4–H5": 1.01}, "bader_charge_e": -0.45, "bader_charges_e": {"O1": -1.08, "C2": 1.08, "H3": -0.0, "O4": -1.07, "H5": 0.62}, "work_function_eV": {"the_layer_alone": 3.63, "with_it": 3.39}, "wavenumbers_cm-1": "37i 146 223 265 282 369 610 868 875 975 1087 1230 1366 1671 2987", "to_the_nearest_spectators_Å": ["H5–O(l) 1.64", "O1–H(l) 2.05", "O1–O(l) 2.76"], "structure_Å": "O1 0.00 0.00 1.92; C2 -1.03 0.70 1.62; H3 -0.82 1.98 1.69; O4 -2.17 0.36 2.33; H5 -2.84 1.11 2.27; Ru(s) 0.36 -0.34 -0.15; Ru(s) -2.41 -0.38 -0.10; Ru(s) -1.03 2.00 -0.07; O(l) -3.77 2.45 2.06; H(l) 0.33 -1.95 2.48; O(l) 2.07 1.83 1.97"}}, "notes": ["Some of the clean face's values are from a cell of another width.", "Where a top lies below the reactants or the products, the barrier is only the rise to the higher of those.", "In RPBE the reactant lies above the free molecule at this structure, so barriers and rates from that state mean little there."], "doubts": ["The barrier to getting through the layer from the gas has no estimate here, and may be what limits this step."], "run_times": ["a search for a fragment's layers with the learned potential PET-MAD (226 atoms): 8,138 s on 16 vCPUs (AMD EPYC).", "anneals by molecular dynamics, and relaxations with a learned potential, and not DFT (156 atoms): 108 s on one shared H100.", "relaxations with a learned potential, and not DFT (156 atoms): 3 s on one shared H100.", "rev-vdW-DF2 relaxation of a slab in our DFT code, 4 runs (156 atoms): 301 to 1,219 s each on 16 vCPUs (AMD EPYC).", "a run of our DFT code that needed more memory (156 atoms): 382 s on 16 vCPUs (AMD EPYC).", "rev-vdW-DF2 single point on a slab in our DFT code, with a search for lower electronic states (156 atoms): 546 s on 32 vCPUs (AMD EPYC).", "a search for a fragment's poses with the learned potential PET-MAD (105 atoms): 618 s on 16 vCPUs (AMD EPYC).", "a search for a step's saddles with the learned potential PET-MAD, 2 runs (105 to 161 atoms): 1,559 to 4,471 s each on 16 vCPUs (Intel Xeon).", "a search for a fragment's poses among spectators with the learned potential PET-MAD (161 atoms): 1,230 s on 16 vCPUs (AMD EPYC).", "rev-vdW-DF2 search for a saddle and its ends in our DFT code, with the learned potential PET-MAD choosing the steps (161 atoms): 5,709 s on 16 vCPUs (Intel Xeon).", "rev-vdW-DF2 single point on a slab in our DFT code, with a search for lower electronic states, 3 runs (156 to 161 atoms): 96 to 1,344 s each on 16 vCPUs (AMD EPYC, Intel Xeon).", "r²SCAN+rVV10 single point on a slab in our DFT code, with a search for lower electronic states, 2 runs (156 to 161 atoms): 575 to 841 s each on 16 vCPUs (AMD EPYC, Intel Xeon).", "optB88-vdW single point on a slab in our DFT code, with a search for lower electronic states, 2 runs (156 to 161 atoms): 174 to 192 s each on 16 vCPUs (AMD EPYC).", "RPBE single point on a slab in our DFT code, with a search for lower electronic states, 2 runs (156 to 161 atoms): 114 to 143 s each on 16 vCPUs (AMD EPYC).", "rev-vdW-DF2 force constants of an adsorbate by finite differences in our DFT code (161 atoms): 993 s on 16 vCPUs (AMD EPYC)."]}